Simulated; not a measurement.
{"formula": "CaInMoF6", "space_group": "P-31c", "property": "electric field gradients and quadrupole couplings", "method": {"name": "r²SCAN+U (U = 2.7 eV on Mo)", "program": "dft", "known_error": "In our tests on 74 crystals, none a known magnet or with a U, 83 quadrupole couplings lay typically 10% from the measured ones, but small ones can be far off, and in four salts with nearly degenerate d orbitals Fe's Mössbauer splittings were mostly 1.6 to 3 times too large."}, "notes": ["The gradients are for atoms at rest. Vzz is the tensor's principal value of largest size. A coupling is the size of eQVzz/h, for the isotope's tabulated quadrupole moment Q (Stone, IAEA, INDC(NDS)-0833, 2021).", "Spin–orbit coupling is left out, which can move the gradients at and beside In. In our tests it moved some heavy elements' by next to nothing, and Bi's in Bi₂Se₃ by over half.", "The gradients are those of the magnetic state, whose order, uneven filling of the orbitals or slight distortion can give a site a gradient or an asymmetry that the structure's symmetry forbids. Where it makes a site's atoms differ, the largest is given. An NQR line leaves out the hyperfine field of that order, which would split it.", "The remaining notes are on the crystal's structure and ground state.", "The gap in r²SCAN+U may be too narrow, but a U on Mo or W can also open a gap in a crystal that is really a metal.", "r²SCAN+U can choose the wrong magnetic order, or give one to a crystal that really has none."], "caution": "The crystal's structure or ground state is in some doubt; see the notes after the results.", "structure": {"cell": {"a": 5.905, "c": 11.023}, "sites": [["Ca", "2c", "1/3", "2/3", 0.25], ["In", "2b", 0, 0, 0], ["Mo", "2d", "2/3", "1/3", 0.25], ["F", "12i", 0.0244, 0.3808, 0.6505]], "relaxed_in": "r²SCAN+U (U = 2.7 eV on Mo)", "starting_structure": "a calculated one from the Alexandria database"}, "values": {"sites": {"Ca": {"Vzz_1e21_V_per_m2": 2.82, "asymmetry": 0.0, "isotope": "43Ca", "quadrupole_coupling_size_MHz": 2.78, "highest_NQR_line_MHz": 0.596}, "In": {"Vzz_1e21_V_per_m2": -0.82, "asymmetry": 0.0, "Vzz_axis": "along c", "isotope": "115In", "quadrupole_coupling_size_MHz": 15.2, "highest_NQR_line_MHz": 2.54}, "Mo": {"Vzz_1e21_V_per_m2": 2.12, "asymmetry": 0.0, "isotope": "95Mo", "quadrupole_coupling_size_MHz": 1.13, "highest_NQR_line_MHz": 0.339}, "F": {"Vzz_1e21_V_per_m2": 6.91, "asymmetry": 0.36}}}, "ground_state": {"method": "r²SCAN+U", "program": "dft", "energy_above_hull_meV_per_atom": 93, "magnetic_order": "ferromagnetic", "kind_of_order_is_decided_in_this_method": false}, "notes_on_the_results": {"notes": ["By Löwdin's projections, In's p orbital along the axis of Vzz holds 0.17 electrons, and the two across it 0.15 each on average. These counts move charge from anions to cations, so they compare only between sites with like neighbours, and to about 0.03 electron. In our tests an imbalance of under 0.2 electron followed the gradient poorly.", "The remaining notes are on the crystal's structure and ground state.", "The lowest calculated mixture of competing phases rests on the fitted energy of Mo, with which that metal's compounds are usually off by 0.1 eV for each of its atoms, and seldom by over 0.3. Alloys and other metal-rich compounds of Mo are left out in r²SCAN+U, and one of them might lower the mixture.", "The magnetic order is undecided, since the lowest states are too close to rank with confidence.", "The gap depends on the order: in r²SCAN+U and on the same k-points, another state, with opposed spins and no net moment, has a gap that is 0.25 eV wider."]}, "run_times": {"this_property": ["r²SCAN+U single point with electric field gradients (18 atoms, 150 k-points, spin-polarised): 20 s on 16 vCPUs (AMD EPYC).", "r²SCAN+U single point (18 atoms, 150 k-points, spin-polarised): 23 s on 16 vCPUs (AMD EPYC).", "Together these used 11 vCPU-minutes."]}}